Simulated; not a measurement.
{"series": "Grain boundaries in Hf (hcp): twins by 180° about the boundary's normal", "what_changes": "the plane", "about": "These values are gathered from the members' own records, and the series may have further members that aren't given here. A pair of members is compared in the methods that have both. The methods disagree on it if two put it in opposite orders, each by more than any stated margin, and it's otherwise too close to tell if one is within that margin. Signs are counted likewise. A percentage is null where the mean size is within the margin. Agreement between methods doesn't show that they're right.", "quantities": [{"quantity": "the boundary's energy, in J/m²", "methods_and_checks": ["DFT at 0 K in the DFT code, on the lowest form that a search with potentials found, but for any that was set aside. r²SCAN relaxed it, and PBEsol and RPBE are single points, scaled to their own bulk volumes. The parted faces keep the boundary's repeat, with no larger reconstruction, and may keep part of the boundary. This sort missed its lab check, of clean boundaries in metals. The median of three of our higher-energy boundaries stood for a polycrystal. The energies were measured hot, and ours are at 0 K. Works of separation are unchecked."], "members": [{"member": "(10-11)[1-210] symmetric tilt boundary", "r²SCAN": 0.175, "PBEsol": 0.165, "RPBE": 0.169}, {"member": "(10-12)[1-210] symmetric tilt boundary", "r²SCAN": 0.455, "PBEsol": 0.409, "RPBE": 0.402}, {"member": "(11-21)[1-100] symmetric tilt boundary", "r²SCAN": 0.418, "PBEsol": 0.362, "RPBE": 0.38}, {"member": "(10-13)[1-210] symmetric tilt boundary", "r²SCAN": 0.416, "PBEsol": 0.384, "RPBE": 0.355}, {"member": "(11-22)[1-100] symmetric tilt boundary", "note": "60% of the cell's atoms fit neither grain, so this is a wide layer, perhaps of another phase, whose energy needn't be a sharp boundary's and may depend on the cell.", "r²SCAN": 0.387, "PBEsol": 0.379, "RPBE": 0.394}, {"member": "(20-21)[1-210] symmetric tilt boundary", "r²SCAN": 0.634, "PBEsol": 0.542, "RPBE": 0.563}, {"member": "(11-23)[1-100] symmetric tilt boundary", "note": "52% of the cell's atoms fit neither grain, so this is a wide layer, perhaps of another phase, whose energy needn't be a sharp boundary's and may depend on the cell.", "r²SCAN": 0.938, "PBEsol": 0.903, "RPBE": 0.877}, {"member": "(10-14)[1-210] symmetric tilt boundary", "note": "The grains are distorted even in their middles (an atom's neighbours lie up to 0.13 Å from their places), so the two boundaries interact. ", "r²SCAN": 0.87, "PBEsol": 0.808, "RPBE": 0.775}, {"member": "(20-23)[1-210] symmetric tilt boundary", "r²SCAN": 0.799, "PBEsol": 0.742, "RPBE": 0.727}, {"member": "Σ7 (21-30)[0001] symmetric tilt boundary", "note": "With all its atoms free, the cleaved cell's thin grains or its second boundary changed, and r²SCAN's work of separation was 3.29 J/m². So the half of it around that boundary was held, which can leave the work a few per cent high. The grains are distorted even in their middles (an atom's neighbours lie up to 0.14 Å from their places), so the two boundaries interact. ", "r²SCAN": 0.731, "PBEsol": 0.694, "RPBE": 0.687}, {"member": "(21-31) twin boundary", "note": "The grains are distorted even in their middles (an atom's neighbours lie up to 0.15 Å from their places), so the two boundaries interact. 51% of the cell's atoms fit neither grain, so this is a wide layer, perhaps of another phase, whose energy needn't be a sharp boundary's and may depend on the cell.", "r²SCAN": 0.892, "PBEsol": 0.836, "RPBE": 0.838}, {"member": "(11-24)[1-100] symmetric tilt boundary", "note": "A lower candidate was set aside, since its grains had distorted to their middles or its relaxation hadn't ended. With all its atoms free, the cleaved cell's thin grains or its second boundary changed, and r²SCAN's work of separation was 3.57 J/m². So the half of it around that boundary was held, which can leave the work a few per cent high. The grains are distorted even in their middles (an atom's neighbours lie up to 0.23 Å from their places), so the two boundaries interact. 78% of the cell's atoms fit neither grain, so this is a wide layer, perhaps of another phase, whose energy needn't be a sharp boundary's and may depend on the cell.", "r²SCAN": 0.622, "PBEsol": 0.63, "RPBE": 0.626}, {"member": "(21-32) twin boundary", "note": "The grains are distorted even in their middles (an atom's neighbours lie up to 0.13 Å from their places), so the two boundaries interact. 54% of the cell's atoms fit neither grain, so this is a wide layer, perhaps of another phase, whose energy needn't be a sharp boundary's and may depend on the cell.", "r²SCAN": 0.988, "PBEsol": 0.925, "RPBE": 0.907}, {"member": "(30-31)[1-210] symmetric tilt boundary", "r²SCAN": 0.785, "PBEsol": 0.721, "RPBE": 0.713}, {"member": "(21-33) twin boundary", "note": "The grains are distorted even in their middles (an atom's neighbours lie up to 0.14 Å from their places), so the two boundaries interact. ", "r²SCAN": 0.917, "PBEsol": 0.822, "RPBE": 0.814}, {"member": "(30-32)[1-210] symmetric tilt boundary", "note": "The grains are distorted even in their middles (an atom's neighbours lie up to 0.14 Å from their places), so the two boundaries interact. ", "r²SCAN": 0.783, "PBEsol": 0.721, "RPBE": 0.694}, {"member": "(21-34) twin boundary", "r²SCAN": 0.978, "PBEsol": 0.901, "RPBE": 0.89}, {"member": "(22-41)[1-100] symmetric tilt boundary", "note": "With all its atoms free, the cleaved cell's thin grains or its second boundary changed, and r²SCAN's work of separation was 2.62 J/m². So the half of it around that boundary was held, which can leave the work a few per cent high. The grains are distorted even in their middles (an atom's neighbours lie up to 0.18 Å from their places), so the two boundaries interact. ", "r²SCAN": 0.753, "PBEsol": 0.693, "RPBE": 0.681}, {"member": "Σ13 (31-40)[0001] symmetric tilt boundary", "note": "With all its atoms free, the cleaved cell's thin grains or its second boundary changed, and r²SCAN's work of separation was 3.12 J/m². So the half of it around that boundary was held, which can leave the work a few per cent high. The grains are distorted even in their middles (an atom's neighbours lie up to 0.17 Å from their places), so the two boundaries interact. 53% of the cell's atoms fit neither grain, so this is a wide layer, perhaps of another phase, whose energy needn't be a sharp boundary's and may depend on the cell.", "r²SCAN": 0.779, "PBEsol": 0.722, "RPBE": 0.742}, {"member": "(31-41) twin boundary", "r²SCAN": 0.813, "PBEsol": 0.76, "RPBE": 0.765}, {"member": "(30-34)[1-210] symmetric tilt boundary", "r²SCAN": 0.798, "PBEsol": 0.734, "RPBE": 0.728}, {"member": "(31-42) twin boundary", "note": "The grains are distorted even in their middles (an atom's neighbours lie up to 0.16 Å from their places), so the two boundaries interact. 55% of the cell's atoms fit neither grain, so this is a wide layer, perhaps of another phase, whose energy needn't be a sharp boundary's and may depend on the cell.", "r²SCAN": 0.923, "PBEsol": 0.861, "RPBE": 0.861}, {"member": "(22-43)[1-100] symmetric tilt boundary", "r²SCAN": 0.876, "PBEsol": 0.822, "RPBE": 0.81}, {"member": "(31-43) twin boundary", "note": "The grains are distorted even in their middles (an atom's neighbours lie up to 0.21 Å from their places), so the two boundaries interact. 56% of the cell's atoms fit neither grain, so this is a wide layer, perhaps of another phase, whose energy needn't be a sharp boundary's and may depend on the cell.", "r²SCAN": 0.919, "PBEsol": 0.856, "RPBE": 0.855}, {"member": "(31-44) twin boundary", "note": "The grains are distorted even in their middles (an atom's neighbours lie up to 0.14 Å from their places), so the two boundaries interact. ", "r²SCAN": 0.994, "PBEsol": 0.919, "RPBE": 0.917}, {"member": "Σ19 (32-50)[0001] symmetric tilt boundary", "note": "With all its atoms free, the cleaved cell's thin grains or its second boundary changed, and r²SCAN's work of separation was 2.82 J/m². So the half of it around that boundary was held, which can leave the work a few per cent high. The grains are distorted even in their middles (an atom's neighbours lie up to 0.25 Å from their places), so the two boundaries interact. ", "r²SCAN": 0.624, "PBEsol": 0.577, "RPBE": 0.575}, {"member": "(32-51) twin boundary", "r²SCAN": 0.894, "PBEsol": 0.818, "RPBE": 0.817}, {"member": "(32-52) twin boundary", "note": "Few or none of the search's random starts led straight to this form, so a lower one may well exist. With all its atoms free, the cleaved cell's thin grains or its second boundary changed, and r²SCAN's work of separation was 2.29 J/m². So the half of it around that boundary was held, which can leave the work a few per cent high. The grains are distorted even in their middles (an atom's neighbours lie up to 0.28 Å from their places), so the two boundaries interact. 55% of the cell's atoms fit neither grain, so this is a wide layer, perhaps of another phase, whose energy needn't be a sharp boundary's and may depend on the cell.", "r²SCAN": 0.942, "PBEsol": 0.844, "RPBE": 0.859}, {"member": "Σ7 (41-50)[0001] symmetric tilt boundary", "note": "Few or none of the search's random starts led straight to this form, so a lower one may well exist. With all its atoms free, the cleaved cell's thin grains or its second boundary changed, and r²SCAN's work of separation was 2.59 J/m². So the half of it around that boundary was held, which can leave the work a few per cent high. The grains are distorted even in their middles (an atom's neighbours lie up to 0.33 Å from their places), so the two boundaries interact. 75% of the cell's atoms fit neither grain, so this is a wide layer, perhaps of another phase, whose energy needn't be a sharp boundary's and may depend on the cell.", "r²SCAN": 0.77, "PBEsol": 0.725, "RPBE": 0.723}], "agreement": {"margin": 0.02, "all methods": {"on_each_member's_sign": {"agree": 29, "disagree": 0}, "on_each_pair's_order": {"agree": 353, "disagree": 3, "too_close_to_tell": 50}}, "PBEsol against r²SCAN": {"on_each_member's_sign": {"agree": 29, "disagree": 0}, "on_each_pair's_order": {"agree": 357, "disagree": 0, "too_close_to_tell": 49}, "mean_difference": -0.0551, "mean_absolute_difference_as_percent_of_the_mean_size": 7.4, "mean_absolute_difference_in_changes_between_members_as_percent_of_their_mean_size": 11.6}, "RPBE against r²SCAN": {"on_each_member's_sign": {"agree": 29, "disagree": 0}, "on_each_pair's_order": {"agree": 357, "disagree": 2, "too_close_to_tell": 47}, "mean_difference": -0.0596, "mean_absolute_difference_as_percent_of_the_mean_size": 8.0, "mean_absolute_difference_in_changes_between_members_as_percent_of_their_mean_size": 12.9}}}, {"quantity": "the work of separation, in J/m²", "methods_and_checks": ["DFT at 0 K in the DFT code, on the lowest form that a search with potentials found, but for any that was set aside. r²SCAN relaxed it, and PBEsol and RPBE are single points, scaled to their own bulk volumes. The parted faces keep the boundary's repeat, with no larger reconstruction, and may keep part of the boundary. This sort missed its lab check, of clean boundaries in metals. The median of three of our higher-energy boundaries stood for a polycrystal. The energies were measured hot, and ours are at 0 K. Works of separation are unchecked."], "members": [{"member": "(10-11)[1-210] symmetric tilt boundary", "r²SCAN": 3.73, "PBEsol": 3.72, "RPBE": 3.15}, {"member": "(10-12)[1-210] symmetric tilt boundary", "r²SCAN": 3.71, "PBEsol": 3.78, "RPBE": 3.19}, {"member": "(11-21)[1-100] symmetric tilt boundary", "r²SCAN": 3.79, "PBEsol": 3.87, "RPBE": 3.23}, {"member": "(10-13)[1-210] symmetric tilt boundary", "r²SCAN": 3.75, "PBEsol": 3.77, "RPBE": 3.19}, {"member": "(11-22)[1-100] symmetric tilt boundary", "note": "60% of the cell's atoms fit neither grain, so this is a wide layer, perhaps of another phase, whose energy needn't be a sharp boundary's and may depend on the cell.", "r²SCAN": 3.9, "PBEsol": 3.91, "RPBE": 3.29}, {"member": "(20-21)[1-210] symmetric tilt boundary", "r²SCAN": 3.41, "PBEsol": 3.53, "RPBE": 2.91}, {"member": "(11-23)[1-100] symmetric tilt boundary", "note": "52% of the cell's atoms fit neither grain, so this is a wide layer, perhaps of another phase, whose energy needn't be a sharp boundary's and may depend on the cell.", "r²SCAN": 3.45, "PBEsol": 3.45, "RPBE": 2.85}, {"member": "(10-14)[1-210] symmetric tilt boundary", "note": "The grains are distorted even in their middles (an atom's neighbours lie up to 0.13 Å from their places), so the two boundaries interact. ", "r²SCAN": 3.29, "PBEsol": 3.34, "RPBE": 2.75}, {"member": "(20-23)[1-210] symmetric tilt boundary", "r²SCAN": 3.27, "PBEsol": 3.34, "RPBE": 2.77}, {"member": "Σ7 (21-30)[0001] symmetric tilt boundary", "note": "With all its atoms free, the cleaved cell's thin grains or its second boundary changed, and r²SCAN's work of separation was 3.29 J/m². So the half of it around that boundary was held, which can leave the work a few per cent high. The grains are distorted even in their middles (an atom's neighbours lie up to 0.14 Å from their places), so the two boundaries interact. ", "r²SCAN": 3.47, "PBEsol": 3.57, "RPBE": 2.94}, {"member": "(21-31) twin boundary", "note": "The grains are distorted even in their middles (an atom's neighbours lie up to 0.15 Å from their places), so the two boundaries interact. 51% of the cell's atoms fit neither grain, so this is a wide layer, perhaps of another phase, whose energy needn't be a sharp boundary's and may depend on the cell.", "r²SCAN": 3.27, "PBEsol": 3.36, "RPBE": 2.74}, {"member": "(11-24)[1-100] symmetric tilt boundary", "note": "A lower candidate was set aside, since its grains had distorted to their middles or its relaxation hadn't ended. With all its atoms free, the cleaved cell's thin grains or its second boundary changed, and r²SCAN's work of separation was 3.57 J/m². So the half of it around that boundary was held, which can leave the work a few per cent high. The grains are distorted even in their middles (an atom's neighbours lie up to 0.23 Å from their places), so the two boundaries interact. 78% of the cell's atoms fit neither grain, so this is a wide layer, perhaps of another phase, whose energy needn't be a sharp boundary's and may depend on the cell.", "r²SCAN": 3.84, "PBEsol": 3.82, "RPBE": 3.19}, {"member": "(21-32) twin boundary", "note": "The grains are distorted even in their middles (an atom's neighbours lie up to 0.13 Å from their places), so the two boundaries interact. 54% of the cell's atoms fit neither grain, so this is a wide layer, perhaps of another phase, whose energy needn't be a sharp boundary's and may depend on the cell.", "r²SCAN": 3.21, "PBEsol": 3.29, "RPBE": 2.69}, {"member": "(30-31)[1-210] symmetric tilt boundary", "r²SCAN": 3.41, "PBEsol": 3.5, "RPBE": 2.91}, {"member": "(21-33) twin boundary", "note": "The grains are distorted even in their middles (an atom's neighbours lie up to 0.14 Å from their places), so the two boundaries interact. ", "r²SCAN": 3.32, "PBEsol": 3.41, "RPBE": 2.81}, {"member": "(30-32)[1-210] symmetric tilt boundary", "note": "The grains are distorted even in their middles (an atom's neighbours lie up to 0.14 Å from their places), so the two boundaries interact. ", "r²SCAN": 3.37, "PBEsol": 3.44, "RPBE": 2.88}, {"member": "(21-34) twin boundary", "r²SCAN": 3.34, "PBEsol": 3.39, "RPBE": 2.78}, {"member": "(22-41)[1-100] symmetric tilt boundary", "note": "With all its atoms free, the cleaved cell's thin grains or its second boundary changed, and r²SCAN's work of separation was 2.62 J/m². So the half of it around that boundary was held, which can leave the work a few per cent high. The grains are distorted even in their middles (an atom's neighbours lie up to 0.18 Å from their places), so the two boundaries interact. ", "r²SCAN": 3.42, "PBEsol": 3.54, "RPBE": 2.92}, {"member": "Σ13 (31-40)[0001] symmetric tilt boundary", "note": "With all its atoms free, the cleaved cell's thin grains or its second boundary changed, and r²SCAN's work of separation was 3.12 J/m². So the half of it around that boundary was held, which can leave the work a few per cent high. The grains are distorted even in their middles (an atom's neighbours lie up to 0.17 Å from their places), so the two boundaries interact. 53% of the cell's atoms fit neither grain, so this is a wide layer, perhaps of another phase, whose energy needn't be a sharp boundary's and may depend on the cell.", "r²SCAN": 3.51, "PBEsol": 3.61, "RPBE": 2.95}, {"member": "(31-41) twin boundary", "r²SCAN": 3.32, "PBEsol": 3.4, "RPBE": 2.78}, {"member": "(30-34)[1-210] symmetric tilt boundary", "r²SCAN": 3.31, "PBEsol": 3.39, "RPBE": 2.81}, {"member": "(31-42) twin boundary", "note": "The grains are distorted even in their middles (an atom's neighbours lie up to 0.16 Å from their places), so the two boundaries interact. 55% of the cell's atoms fit neither grain, so this is a wide layer, perhaps of another phase, whose energy needn't be a sharp boundary's and may depend on the cell.", "r²SCAN": 3.24, "PBEsol": 3.32, "RPBE": 2.7}, {"member": "(22-43)[1-100] symmetric tilt boundary", "r²SCAN": 3.41, "PBEsol": 3.45, "RPBE": 2.86}, {"member": "(31-43) twin boundary", "note": "The grains are distorted even in their middles (an atom's neighbours lie up to 0.21 Å from their places), so the two boundaries interact. 56% of the cell's atoms fit neither grain, so this is a wide layer, perhaps of another phase, whose energy needn't be a sharp boundary's and may depend on the cell.", "r²SCAN": 3.25, "PBEsol": 3.33, "RPBE": 2.71}, {"member": "(31-44) twin boundary", "note": "The grains are distorted even in their middles (an atom's neighbours lie up to 0.14 Å from their places), so the two boundaries interact. ", "r²SCAN": 3.18, "PBEsol": 3.25, "RPBE": 2.65}, {"member": "Σ19 (32-50)[0001] symmetric tilt boundary", "note": "With all its atoms free, the cleaved cell's thin grains or its second boundary changed, and r²SCAN's work of separation was 2.82 J/m². So the half of it around that boundary was held, which can leave the work a few per cent high. The grains are distorted even in their middles (an atom's neighbours lie up to 0.25 Å from their places), so the two boundaries interact. ", "r²SCAN": 3.55, "PBEsol": 3.66, "RPBE": 3.02}, {"member": "(32-51) twin boundary", "r²SCAN": 3.19, "PBEsol": 3.32, "RPBE": 2.7}, {"member": "(32-52) twin boundary", "note": "Few or none of the search's random starts led straight to this form, so a lower one may well exist. With all its atoms free, the cleaved cell's thin grains or its second boundary changed, and r²SCAN's work of separation was 2.29 J/m². So the half of it around that boundary was held, which can leave the work a few per cent high. The grains are distorted even in their middles (an atom's neighbours lie up to 0.28 Å from their places), so the two boundaries interact. 55% of the cell's atoms fit neither grain, so this is a wide layer, perhaps of another phase, whose energy needn't be a sharp boundary's and may depend on the cell.", "r²SCAN": 3.33, "PBEsol": 3.46, "RPBE": 2.82}, {"member": "Σ7 (41-50)[0001] symmetric tilt boundary", "note": "Few or none of the search's random starts led straight to this form, so a lower one may well exist. With all its atoms free, the cleaved cell's thin grains or its second boundary changed, and r²SCAN's work of separation was 2.59 J/m². So the half of it around that boundary was held, which can leave the work a few per cent high. The grains are distorted even in their middles (an atom's neighbours lie up to 0.33 Å from their places), so the two boundaries interact. 75% of the cell's atoms fit neither grain, so this is a wide layer, perhaps of another phase, whose energy needn't be a sharp boundary's and may depend on the cell.", "r²SCAN": 3.44, "PBEsol": 3.52, "RPBE": 2.9}], "agreement": {"margin": 0.04, "all methods": {"on_each_member's_sign": {"agree": 29, "disagree": 0}, "on_each_pair's_order": {"agree": 313, "disagree": 1, "too_close_to_tell": 92}}, "PBEsol against r²SCAN": {"on_each_member's_sign": {"agree": 29, "disagree": 0}, "on_each_pair's_order": {"agree": 327, "disagree": 1, "too_close_to_tell": 78}, "mean_difference": 0.071, "mean_absolute_difference_as_percent_of_the_mean_size": 2.1, "mean_absolute_difference_in_changes_between_members_as_percent_of_their_mean_size": 19.4}, "RPBE against r²SCAN": {"on_each_member's_sign": {"agree": 29, "disagree": 0}, "on_each_pair's_order": {"agree": 321, "disagree": 0, "too_close_to_tell": 85}, "mean_difference": -0.538, "mean_absolute_difference_as_percent_of_the_mean_size": 15.6, "mean_absolute_difference_in_changes_between_members_as_percent_of_their_mean_size": 18.0}}}, {"quantity": "the excess volume, in Å³/Å²", "methods_and_checks": ["DFT at 0 K in the DFT code, on the lowest form that a search with potentials found, but for any that was set aside. r²SCAN relaxed it, and PBEsol and RPBE are single points, scaled to their own bulk volumes. The parted faces keep the boundary's repeat, with no larger reconstruction, and may keep part of the boundary. This sort missed its lab check, of clean boundaries in metals. The median of three of our higher-energy boundaries stood for a polycrystal. The energies were measured hot, and ours are at 0 K. Works of separation are unchecked."], "members": [{"member": "(10-11)[1-210] symmetric tilt boundary", "r²SCAN": 0.09}, {"member": "(10-12)[1-210] symmetric tilt boundary", "r²SCAN": -0.02}, {"member": "(11-21)[1-100] symmetric tilt boundary", "r²SCAN": -0.04}, {"member": "(10-13)[1-210] symmetric tilt boundary", "r²SCAN": 0.19}, {"member": "(11-22)[1-100] symmetric tilt boundary", "note": "60% of the cell's atoms fit neither grain, so this is a wide layer, perhaps of another phase, whose energy needn't be a sharp boundary's and may depend on the cell.", "r²SCAN": 0.09}, {"member": "(20-21)[1-210] symmetric tilt boundary", "r²SCAN": 0.0}, {"member": "(11-23)[1-100] symmetric tilt boundary", "note": "52% of the cell's atoms fit neither grain, so this is a wide layer, perhaps of another phase, whose energy needn't be a sharp boundary's and may depend on the cell.", "r²SCAN": 0.2}, {"member": "(10-14)[1-210] symmetric tilt boundary", "note": "The grains are distorted even in their middles (an atom's neighbours lie up to 0.13 Å from their places), so the two boundaries interact. ", "r²SCAN": 0.14}, {"member": "(20-23)[1-210] symmetric tilt boundary", "r²SCAN": 0.09}, {"member": "Σ7 (21-30)[0001] symmetric tilt boundary", "note": "With all its atoms free, the cleaved cell's thin grains or its second boundary changed, and r²SCAN's work of separation was 3.29 J/m². So the half of it around that boundary was held, which can leave the work a few per cent high. The grains are distorted even in their middles (an atom's neighbours lie up to 0.14 Å from their places), so the two boundaries interact. ", "r²SCAN": 0.06}, {"member": "(21-31) twin boundary", "note": "The grains are distorted even in their middles (an atom's neighbours lie up to 0.15 Å from their places), so the two boundaries interact. 51% of the cell's atoms fit neither grain, so this is a wide layer, perhaps of another phase, whose energy needn't be a sharp boundary's and may depend on the cell.", "r²SCAN": 0.07}, {"member": "(11-24)[1-100] symmetric tilt boundary", "note": "A lower candidate was set aside, since its grains had distorted to their middles or its relaxation hadn't ended. With all its atoms free, the cleaved cell's thin grains or its second boundary changed, and r²SCAN's work of separation was 3.57 J/m². So the half of it around that boundary was held, which can leave the work a few per cent high. The grains are distorted even in their middles (an atom's neighbours lie up to 0.23 Å from their places), so the two boundaries interact. 78% of the cell's atoms fit neither grain, so this is a wide layer, perhaps of another phase, whose energy needn't be a sharp boundary's and may depend on the cell.", "r²SCAN": 0.14}, {"member": "(21-32) twin boundary", "note": "The grains are distorted even in their middles (an atom's neighbours lie up to 0.13 Å from their places), so the two boundaries interact. 54% of the cell's atoms fit neither grain, so this is a wide layer, perhaps of another phase, whose energy needn't be a sharp boundary's and may depend on the cell.", "r²SCAN": 0.08}, {"member": "(30-31)[1-210] symmetric tilt boundary", "r²SCAN": 0.18}, {"member": "(21-33) twin boundary", "note": "The grains are distorted even in their middles (an atom's neighbours lie up to 0.14 Å from their places), so the two boundaries interact. ", "r²SCAN": 0.2}, {"member": "(30-32)[1-210] symmetric tilt boundary", "note": "The grains are distorted even in their middles (an atom's neighbours lie up to 0.14 Å from their places), so the two boundaries interact. ", "r²SCAN": 0.29}, {"member": "(21-34) twin boundary", "r²SCAN": 0.16}, {"member": "(22-41)[1-100] symmetric tilt boundary", "note": "With all its atoms free, the cleaved cell's thin grains or its second boundary changed, and r²SCAN's work of separation was 2.62 J/m². So the half of it around that boundary was held, which can leave the work a few per cent high. The grains are distorted even in their middles (an atom's neighbours lie up to 0.18 Å from their places), so the two boundaries interact. ", "r²SCAN": 0.1}, {"member": "Σ13 (31-40)[0001] symmetric tilt boundary", "note": "With all its atoms free, the cleaved cell's thin grains or its second boundary changed, and r²SCAN's work of separation was 3.12 J/m². So the half of it around that boundary was held, which can leave the work a few per cent high. The grains are distorted even in their middles (an atom's neighbours lie up to 0.17 Å from their places), so the two boundaries interact. 53% of the cell's atoms fit neither grain, so this is a wide layer, perhaps of another phase, whose energy needn't be a sharp boundary's and may depend on the cell.", "r²SCAN": 0.12}, {"member": "(31-41) twin boundary", "r²SCAN": 0.13}, {"member": "(30-34)[1-210] symmetric tilt boundary", "r²SCAN": 0.09}, {"member": "(31-42) twin boundary", "note": "The grains are distorted even in their middles (an atom's neighbours lie up to 0.16 Å from their places), so the two boundaries interact. 55% of the cell's atoms fit neither grain, so this is a wide layer, perhaps of another phase, whose energy needn't be a sharp boundary's and may depend on the cell.", "r²SCAN": 0.17}, {"member": "(22-43)[1-100] symmetric tilt boundary", "r²SCAN": 0.16}, {"member": "(31-43) twin boundary", "note": "The grains are distorted even in their middles (an atom's neighbours lie up to 0.21 Å from their places), so the two boundaries interact. 56% of the cell's atoms fit neither grain, so this is a wide layer, perhaps of another phase, whose energy needn't be a sharp boundary's and may depend on the cell.", "r²SCAN": 0.18}, {"member": "(31-44) twin boundary", "note": "The grains are distorted even in their middles (an atom's neighbours lie up to 0.14 Å from their places), so the two boundaries interact. ", "r²SCAN": 0.11}, {"member": "Σ19 (32-50)[0001] symmetric tilt boundary", "note": "With all its atoms free, the cleaved cell's thin grains or its second boundary changed, and r²SCAN's work of separation was 2.82 J/m². So the half of it around that boundary was held, which can leave the work a few per cent high. The grains are distorted even in their middles (an atom's neighbours lie up to 0.25 Å from their places), so the two boundaries interact. ", "r²SCAN": 0.04}, {"member": "(32-51) twin boundary", "r²SCAN": 0.13}, {"member": "(32-52) twin boundary", "note": "Few or none of the search's random starts led straight to this form, so a lower one may well exist. With all its atoms free, the cleaved cell's thin grains or its second boundary changed, and r²SCAN's work of separation was 2.29 J/m². So the half of it around that boundary was held, which can leave the work a few per cent high. The grains are distorted even in their middles (an atom's neighbours lie up to 0.28 Å from their places), so the two boundaries interact. 55% of the cell's atoms fit neither grain, so this is a wide layer, perhaps of another phase, whose energy needn't be a sharp boundary's and may depend on the cell.", "r²SCAN": 0.02}, {"member": "Σ7 (41-50)[0001] symmetric tilt boundary", "note": "Few or none of the search's random starts led straight to this form, so a lower one may well exist. With all its atoms free, the cleaved cell's thin grains or its second boundary changed, and r²SCAN's work of separation was 2.59 J/m². So the half of it around that boundary was held, which can leave the work a few per cent high. The grains are distorted even in their middles (an atom's neighbours lie up to 0.33 Å from their places), so the two boundaries interact. 75% of the cell's atoms fit neither grain, so this is a wide layer, perhaps of another phase, whose energy needn't be a sharp boundary's and may depend on the cell.", "r²SCAN": 0.14}]}]}